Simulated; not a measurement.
{"formula": "BaSi4O9", "space_group": "P321", "property": "point defect", "of": {"defect": "P on Si's site", "site": ["Si", "6g", 0.1477, 0.6649, 0.4125]}, "method": {"name": "r²SCAN supercell at one k-point, searched from several starting structures in PBEsol, corrected for its size, and set against HSE06's band edges", "program": "VASP 6.6.1, with our DFT code for the band edges and the permittivity, and pydefect 0.10.1 for the correction"}, "notes": ["The remaining notes are on the crystal's structure and ground state.", "The measured crystal that matches it was made under high pressure, and may be only metastable at normal pressure.", "A real form can lie above another if it is made at high pressure or temperature. DFT can also misrank two forms, as r²SCAN puts rutile above anatase, and hcp Co above bcc.", "The gap in r²SCAN is typically 20 to 30% too narrow, by our tests."], "caution": "Some of these results are doubtful; see the notes after them.", "structure": {"cell": {"a": 11.266, "c": 4.487}, "sites": [["Ba", "3e", 0.3343, 0, 0], ["Si", "1a", 0, 0, 0], ["Si", "2d", "1/3", "2/3", 0.9032], ["Si", "3f", 0.8188, 0, 0.5], ["Si", "6g", 0.1477, 0.6649, 0.4125], ["O", "3f", 0.5289, 0, 0.5], ["O", "6g", 0.0713, 0.1491, 0.7657], ["O", "6g", 0.1114, 0.7863, 0.33], ["O", "6g", 0.186, 0.6018, 0.1308], ["O", "6g", 0.2586, 0.7406, 0.6759]], "relaxed_in": "r²SCAN", "starting_structure": "a measured one from the Crystallography Open Database"}, "values": {"host_band_gap_eV": 6.45, "stable_charges": [1, -1], "transition_levels": [{"charges": "+1/-1", "above_valence_band_eV": 5.0, "below_conduction_band_eV": 1.46}], "formation_energy_with_fermi_level_at_valence_band_top_eV": {"+1": -2.38, "0": 3.21, "-1": 7.61}, "formation_energy_with_fermi_level_in_mid_gap_eV": 0.85, "growth_for_these_energies": {"favours_the_defect": "most", "chemical_potentials_from_elements_at_0_K_eV": {"P": -0.03, "Si": -1.43}, "in_equilibrium_with": ["the phases into which the crystal would decompose, in its place", "solid SiO₂ from the Materials Project", "solid BaSi₂O₅ from the Materials Project", "solid BaP₁₀ from the Materials Project", "solid Ba₃(PO₄)₂ from the Materials Project"]}}, "ground_state": {"method": "r²SCAN", "program": "our DFT code", "energy_above_hull_meV_per_atom": 30, "magnetic_order": "none"}, "notes_on_the_results": {"notes": ["Charges from +1 to −1 were calculated, in a supercell of 126 atoms whose images lie 11.3 Å apart. There, at one mean-value k-point, away from Γ, VASP relaxed 13 defect structures with PBEsol, and then, with r²SCAN, the best at each charge that the defect held. A relaxation stops, often at its first step in the second functional, once it is predicted to gain under 4 meV more in the first or 8 meV in the second, and that gain is counted. One that runs out of steps may have up to 50 meV left. The size correction (after Kumagai and Oba) uses a static permittivity of 8.3 to 9.2 by axis. Of three sites it is on the one that is lowest at a charge of +1, by 0.48 and 0.77 eV in PBEsol. Its other charges were started only there, and on another site its levels may differ. Of the four sites that Si has, only three were calculated.", "Aligned by the mean electrostatic potential, HSE06's valence-band top lies 0.86 eV below r²SCAN's, and its conduction-band bottom 0.31 eV above r²SCAN's, whose gap is 5.29 eV with the supercell's settings. Unless it is said below, a deep level stays put while those edges move, so its depth changes by that edge's shift.", "The level (+1/−1) takes more than one electron at once (negative U), and there the charge 0 lies 0.59 eV higher.", "At a charge of +1, it has 4 O at 1.52 to 1.56 Å, where Si had 4 O at 1.61 to 1.65 Å. At a charge of −1, it has 3 O at 1.59 to 1.71 Å, where Si had 4 O at 1.61 to 1.65 Å (of which 1 O is now 2.26 Å away), and lies 0.3 Å off the site, and 2 O atoms have moved 0.7 to 0.8 Å off their sites.", "These energies put the crystal 30 meV per atom above its competing phases of other formulas, which is within the functional's error, so it is taken as level with them, which narrows the chemical potentials' range or fixes them.", "O₂ is taken as no richer than at 1000 K and 1 bar, and all else is at 0 K. With the Fermi level less than 2.38 eV above the valence-band top its energy is below zero, so it would form until it had pushed the Fermi level back.", "Only the nearest neighbours are listed, so longer bonds may be left out. HSE06 often makes so wide a gap too narrow, by a few tenths of an eV or, in the widest, by over 2 eV, so levels may lie further from one edge or both than is given, and one just inside the true gap may be missed. The edges' error also passes into the formation energies of charged states, and of those with a shallow or localised carrier.", "The remaining notes are on the crystal's structure and ground state.", "The crystal's relaxation began in space group P3 with 42 atoms in the primitive cell, and ended within 0.03 Å of the higher symmetry of space group P321.", "Another structure of this formula, one from the Materials Project in space group P-6c2, lies 21 meV per atom below the crystal."], "on_the_method": {"known_error": "Twenty donors' levels were 0.15 eV from measured ones on average, but the seven deeper than 0.1 eV were 0.4 off and the worst 1.4; formation energies were 0.5 eV off for Schottky and Frenkel pairs, nearly all in halides, and a like calculation of neutral oxygen vacancies was 0.8 eV off."}}, "run_times": {"this_property": ["Our DFT code, r²SCAN single point (42 atoms, 20 k-points): 67 s on 4 vCPUs (AMD EPYC 7R43).", "Our DFT code, HSE06 single point with band energies (42 atoms, 20 k-points, bands at 1 k-point): 3.0 min on 16 vCPUs (AMD EPYC).", "Our DFT code, r²SCAN single point with band energies (42 atoms, 45 k-points, bands at 4 k-points): 14 s on 16 vCPUs (AMD EPYC).", "Our DFT code, r²SCAN DFPT Γ-point phonons, permittivity and Born charges with their ground state (42 atoms, 20 k-points, further k-points of its own for the field's response): 2.5 min on 16 vCPUs (AMD EPYC).", "pydefect, finite-size charge corrections, 12 runs: 2 to 4 s each on 4 vCPUs, summing to 37 s.", "Its runs, timed or not, include those on the perfect crystal, and any on an element, but not those behind its hull of competing phases."]}}